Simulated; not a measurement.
{"formula": "ZnSiN2", "space_group": "I-42d", "property": "elastic stiffness", "method": {"name": "r²SCAN, from the stresses under strains of about 1% with the atoms relaxed, at 0 K", "program": "dft", "known_error": "In our tests of r²SCAN on semiconductors and insulators without moments, the bulk modulus was typically 6% from the measured one (167 crystals), and the shear modulus 4%, mostly too high (57)."}, "notes": ["The constants are the independent ones, in Voigt's notation, with x along a and y in the plane of a and b.", "The first three moduli are a polycrystal's, as Hill's means of Reuss's and Voigt's bounds, and they give the sound speeds and the Debye temperature. The hydrostatic bulk modulus is a single crystal's, in the limit of zero pressure. The minimum conductivity is Cahill's estimate of what vibrations alone would carry in the same solid fully disordered, at high temperature, and isn't the crystal's.", "An elastically stable crystal can still have unstable vibrations.", "The remaining notes are on the crystal's structure and ground state.", "The gap in r²SCAN is typically 20 to 30% too narrow, by our tests."], "structure": {"cell": {"a": 4.441, "c": 8.299}, "sites": [["Zn", "4a", 0, 0, 0], ["Si", "4b", 0, 0, 0.5], ["N", "8d", 0.3062, 0.25, 0.125]], "relaxed_in": "r²SCAN", "starting_structure": "a calculated one from the Alexandria database"}, "values": {"bulk_modulus_GPa": 217, "shear_modulus_GPa": 128, "young_modulus_GPa": 321, "poisson_ratio": 0.25, "elastically_stable": true, "elastic_constants_GPa": {"C11": 330, "C12": 148, "C13": 171, "C33": 313, "C44": 183, "C66": 164}, "density_g_per_cm3": 4.93, "hydrostatic_bulk_modulus_GPa": 217, "bulk_modulus_bounds_GPa": [217, 217], "shear_modulus_bounds_GPa": [118, 138], "universal_anisotropy_index": 0.86, "bulk_over_shear_modulus": 1.69, "young_moduli_along_x_y_z_GPa": [223, 223, 189], "linear_compressibilities_along_x_y_z_per_TPa": [1.56, 1.56, 1.49], "longitudinal_sound_speed_km_per_s": 8.87, "transverse_sound_speed_km_per_s": 5.1, "mean_sound_speed_km_per_s": 5.66, "debye_temperature_K": 776, "minimum_lattice_thermal_conductivity_W_per_m_K": 2.3}, "ground_state": {"method": "r²SCAN", "program": "dft", "energy_above_hull_meV_per_atom": 7, "magnetic_order": "none"}, "notes_on_the_results": {"notes": ["The remaining notes are on the crystal's structure and ground state.", "The crystal lies 7 meV per atom above another structure of this formula, one from the Materials Project in space group Pna2_1."]}, "run_times": {"this_property": ["r²SCAN relaxation in a fixed cell for the elastic constants, 2 runs (8 atoms, 245 k-points, 5 steps): 9 to 10 s each on 16 vCPUs (AMD EPYC).", "r²SCAN relaxation in a fixed cell for the elastic constants, 2 runs (8 atoms, 245 k-points, 4 steps): 14 s each on 4 vCPUs (AMD EPYC).", "Together these used 6.9 vCPU-minutes."]}}